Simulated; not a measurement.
{"formula": "TbH3", "space_group": "P-3c1", "property": "electric field gradients and quadrupole couplings", "method": {"name": "r²SCAN", "program": "our DFT code", "known_error": "In our tests on 74 crystals, 83 quadrupole couplings of various elements lay typically 10% from the measured ones, and within 25% four times in five, though small ones can be far off."}, "notes": ["The gradients are for atoms at rest. Vzz is the tensor's principal value of largest size. A coupling is the size of eQVzz/h, for the isotope's tabulated quadrupole moment Q (Stone, IAEA, INDC(NDS)-0833, 2021). A site's number counts its element's sites in the structure's order.", "In our tests on five metals of lanthanides with 4f in the core, each relaxed in both codes, our DFT code's and VASP's gradients at atoms other than the lanthanide and Pt differed by up to a quarter, and small ones and their asymmetries by more.", "Our tests had no ²H.", "Any hyperfine field from the 4f moments of Tb is left out.", "The remaining notes are on the crystal's structure and ground state.", "Tb is calculated as trivalent, with its 4f electrons held in the core, so their moment and levels are left out. Its PAW file is pslibrary's, regenerated with an added f projector that was set by agreement with VASP."], "caution": "Some of these results are doubtful; see the notes after them.", "structure": {"cell": {"a": 6.362, "c": 6.635}, "sites": [["Tb", "6f", 0.3372, 0, 0.25], ["H", "2a", 0, 0, 0.25], ["H", "4d", "1/3", "2/3", 0.1869], ["H", "12g", 0.0309, 0.352, 0.9087]], "relaxed_in": "r²SCAN", "starting_structure": "a calculated one from the Materials Project"}, "values": {"sites": {"Tb": {"Vzz_1e21_V_per_m2": null}, "H1": {"Vzz_1e21_V_per_m2": -0.59, "asymmetry": 0.0, "Vzz_axis": "along c", "isotope": "2H", "quadrupole_coupling_size_MHz": 0.041, "highest_NQR_line_MHz": 0.031}, "H2": {"Vzz_1e21_V_per_m2": -0.54, "asymmetry": 0.0, "Vzz_axis": "along c", "isotope": "2H", "quadrupole_coupling_size_MHz": 0.037, "highest_NQR_line_MHz": 0.028}, "H3": {"Vzz_1e21_V_per_m2": -0.21, "asymmetry": 0.8, "Vzz_axis": "at 67° to the line to its nearest atom, an H", "isotope": "2H", "quadrupole_coupling_size_MHz": 0.014, "highest_NQR_line_MHz": 0.014}}}, "ground_state": {"method": "r²SCAN", "program": "our DFT code", "energy_above_hull_meV_per_atom": 0, "magnetic_order_without_4f_moments": "none"}, "notes_on_the_results": {"notes": ["In 10²¹ V/m², Vzz comes out as +7.47 (asymmetry 0.11) at Tb. That isn't given as a value, since the 4f electrons are frozen as a round shell, which leaves out their own gradient.", "Where the asymmetry is near 1, Vzz's sign and axis say little.", "The remaining notes are on the crystal's structure and ground state.", "The ground state's bands, in r²SCAN, touch or overlap only slightly, and that functional can close a real gap."]}, "run_times": {"this_property": ["Our DFT code, r²SCAN single point with electric field gradients, 2 runs (24 atoms): 6 s (486 k-points) and 10 s (10×10×10 k-mesh) on 16 vCPUs (AMD EPYC)."]}}